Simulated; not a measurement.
{"formula": "Nb2PtSe4S2", "space_group": "C2/m", "property": "plasma frequency and Fermi velocity", "method": {"name": "r²SCAN+rVV10", "program": "The DFT code and BoltzTraP2 26.3.1", "known_error": "In our tests on 28 metals, its plasma frequencies missed the measured ones by 13% in the median and were mostly too high, most of all in the magnets Fe and FeSn, at 1.7 and 2.6 times the measured."}, "notes": ["BoltzTraP2 interpolated the bands from 826 irreducible k-points. The sums over the Fermi surface are at 300 K, without spin–orbit coupling. The plasma frequency is Drude's, unscreened. All electrons are taken to have one mean free path λ, which isn't calculated. Correlations that make electrons heavier are left out."], "caution": "Some of these results are doubtful; see the notes after them.", "structure": {"cell": {"a": 12.395, "b": 3.343, "c": 10.158, "beta": 115.15}, "sites": [["Pt", "2a", 0, 0, 0], ["Nb", "4i", 0.325, 0, 0.7161], ["Se", "4i", 0.0005, 0, 0.2422], ["Se", "4i", 0.3394, 0, 0.4541], ["S", "4i", 0.2068, 0, 0.1236]], "relaxed_in": "r²SCAN+rVV10", "starting_structure": "a calculated one from the Open Quantum Materials Database"}, "values": {"plasma_frequency_eV": 2.3, "rms_fermi_velocity_1e5_m_per_s": 5.51, "resistivity_times_mean_free_path_1e-16_ohm_m2": 54.9, "lowest_plasma_frequency_eV": 0.41, "highest_plasma_frequency_eV": 3.81, "resistivity_times_mean_free_path_along_best_axis_1e-16_ohm_m2": 21.2, "resistivity_times_mean_free_path_along_worst_axis_1e-16_ohm_m2": 989}, "ground_state": {"method": "r²SCAN+rVV10", "program": "dft", "energy_above_hull_meV_per_atom": 21, "magnetic_order": "none"}, "notes_on_the_results": {"notes": ["The plasma frequency is 3.81 eV along b, 1.10 at 6° from the normal to the ab plane and 0.41 at 6° from a, with a root mean square of 2.30. On their own k-mesh, these sums have 0.14 states per eV and atom at the Fermi level.", "The resistivity times λ is 21.2 × 10⁻¹⁶ Ω m² along b, 152 at 3° from the normal to the ab plane and 989 at 3° from a, with a harmonic mean of 54.9.", "Its free electrons move almost only along one direction. Such a metal often opens a gap by a Peierls distortion, which needs a larger cell or less symmetry than the relaxation allows."]}, "run_times": {"this_property": ["r²SCAN+rVV10 single point with band energies, 5 runs (9 atoms, 288 k-points): from 11 s (bands at 111 k-points) to 22 s (bands at 826 k-points) on 16 vCPUs (AMD EPYC), summing to 77 s.", "BoltzTraP2, band interpolation and Boltzmann transport, 3 runs (9 atoms): from 2 s (3 bands, 111 irreducible k-points) to 4 s (4 bands, 826 irreducible k-points) on 4 vCPUs, summing to 8 s.", "Together these used 21 vCPU-minutes."]}}